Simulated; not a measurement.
{"layers_of": "NH2", "formula": "H2N", "series": "Only the coverage changes.", "face": "C54-TiSi₂(131)", "about": "Part of a network of reactions for the thermal atomic layer deposition of TiSi2 on itself. The slab was cut from the crystal at rev-vdW-DF2's lattice (a = 4.805, b = 8.267, c = 8.541 Å), and is 7.5 Å thick, with its lowest 50% of atoms held and Si and Ti outermost. In rev-vdW-DF2 its surface energy is 10% above that of the lowest face that was tried, (111), at chemical potentials midway between those of the film's equilibria with its two neighbouring solids. In rev-vdW-DF2's tests of this slab with Cl, CO and an adatom, a finer k-mesh than the energies' moved an energy of adsorption by up to 0.01 eV (0.8%), a wider cell (where the site was the same) by 0.008 eV (0.5%), and more held layers by 0.01 eV (0.7%), where the percentages are of those energies' mean size. By rev-vdW-DF2's static energies this ending would take up more Si even at the film's Si-poor limit, so a lone fragment here binds to a face that would probably be partly covered. The film is taken to be this form of the crystal, though it may grow in another, or be amorphous.", "method": "Plane-wave PAW DFT in our DFT code. rev-vdW-DF2 made the structures and vibrations, from starts that learned potentials proposed, and r²SCAN+rVV10, optB88-vdW and RPBE are single points on those structures. optB88-vdW is close kin to rev-vdW-DF2, so their agreement shows little. RPBE has no dispersion, so it binds large fragments too weakly, to the slab and to each other. A star marks what is adsorbed. Energies are electronic, with no zero-point energy unless they say so. PET-MAD ran with D3 dispersion. The slab is Ti24Si48, with its lowest 36 atoms held, in a cell of 1.11 nm² by 25 Å, with a dipole correction. Its k-mesh is 2×2 shifted for structures and 3×3 shifted for energies, which are extrapolated from a Gaussian smearing of 0.2 eV. Each energy had a search for lower electronic states. rev-vdW-DF2's also tested for a magnet, and the other methods have spin only where it found one. Each layer is the lowest that was found with every copy whole and touching the slab, and with no atom of the slab over about 1.8 Å from its site. It has to repeat with the cell, so an order that doesn't fit is missed. Copies may not come within bonding distance, of about 1.25 single bonds, except by metal, Si or B atoms, or as bare P. Nothing here tests a layer against breaking up, or against a compound of the film.", "known_errors": ["Against 9 binding energies of H, O and small molecules on Ru, Rh and Ir, derived from measurements, the mean absolute error was 0.33 eV (29% of the mean size) in rev-vdW-DF2, 0.49 (43%) in r²SCAN+rVV10, 0.33 (29%) in optB88-vdW and 0.29 (25%) in RPBE. In rev-vdW-DF2, all of them were too strong. RPBE's error is mostly that of NH₃ and two alkanes, which it binds too weakly or not at all. In rev-vdW-DF2, 7 differences between them of over 0.2 eV (0.61 on average) were 25% off, and 100% had the right sign. So rev-vdW-DF2 missed our pass mark (0.2 eV and 25%, with differences under 50% off and 85% right in sign). Trends between faces are barely tested. No measured case had a halogen, a precursor or a large ligand, or was on Mo or a compound.", "Against the 7 densest layers seen in vacuum on Ru and Rh, the mean absolute error was 0.10 of a layer (17% of the mean size) in rev-vdW-DF2, 0.14 (23%) in r²SCAN+rVV10, 0.10 (17%) in optB88-vdW and 0.08 (14%) in RPBE. Ours end where one more molecule binds by under 30 kT, partly at assumed temperatures, and Cl's and Br's were 56% and 31% too dense in rev-vdW-DF2, though slow sticking may limit the measured ones. Against 2 measured falls of binding with coverage on Ru, the mean absolute error was 0.18 eV (41% of the mean size) in rev-vdW-DF2, 0.15 (34%) in r²SCAN+rVV10, 0.18 (40%) in optB88-vdW and 0.07 (16%) in RPBE. So rev-vdW-DF2 met our pass mark (20% in the layers, and 0.2 eV and 50% in the falls). No measured case was of a large ligand, or on Mo or a compound.", "For 42 random fragments and faces, a search twice as long from another seed differed by 0.010 eV a copy on average over 216 counts (4% of their mean change with coverage), and 0.24 at worst, where no atom of the slab had moved by over 0.8 Å. Where one had, it was 0.037 eV a copy on average over 69 counts (11% of their mean change with coverage), and 0.23 at worst.", "In 54 random cases with no spin in the narrower cells, VASP's r²SCAN+rVV10 gave the changes in a copy's mean energy with coverage within 0.011 eV of this program's on average (2.4% of their mean size), and 0.05 eV at worst."], "search": "At each count the learned potential PET-MAD began 64 to 96 relaxations, of ordered and random arrangements and of changes to the lowest. Another learned potential also ranked the lowest, with short anneals. DFT relaxed up to 5 of each count, and a lower one may exist.", "reaction": "NH3(g) → NH2* + 0.5 H2(g)", "how_to_read": "A further copy's energy is the mean for those added since the row before. Structures have z from the clean slab's highest atom. Distances between copies leave out H. Only the last listed copy vibrates, with everything else still, and it needn't be a typical one.", "clean_face_in_rev-vdW-DF2": {"sides_Å": [[11.3, 0.0], [-0.33, 9.78]], "repeats_of_its_smallest_cell": 3, "work_function_eV": 4.38, "highest_atoms_Å": "Si 7.23 2.15 -2.34; Si 3.25 8.67 -2.34; Si 10.89 5.41 -2.34; Ti 9.73 1.04 -2.31; Ti 5.75 7.56 -2.31; Ti 2.09 4.30 -2.31; Si 4.61 3.26 -2.24; Si 0.95 0.00 -2.24; Si 8.27 6.52 -2.24; Si 8.34 4.55 -0.61; Si 4.68 1.29 -0.61; Si 0.70 7.81 -0.61; Ti 10.79 3.55 -0.62; Ti 7.13 0.28 -0.62; Ti 3.15 6.81 -0.62; Si 1.98 2.47 -0.55; Si 9.29 8.99 -0.55; Si 5.63 5.73 -0.55; Si 11.26 1.05 -0.03; Si 7.28 7.57 -0.03; Si 3.62 4.31 -0.03; Ti 6.21 3.27 -0.07; Ti 2.55 0.00 -0.07; Ti 9.87 6.53 -0.07; Si 8.75 2.11 0.00; Si 4.76 8.63 0.00; Si 1.10 5.37 0.00"}, "layers": [{"copies": 1, "per_nm²": 0.9, "each_further_copy_eV": {"rev-vdW-DF2": -1.11, "r²SCAN+rVV10": -1.17, "optB88-vdW": -1.15, "RPBE": -0.63, "range": "0.54 eV, 53% of their mean size (0.06 eV without RPBE)", "signs": "agree"}, "in_rev-vdW-DF2": {"copies_by_their_bonds": {"N to 1 Si and 1 Ti": 1}, "bonds_to_the_slab_Å": {"N–Si": "1.87", "N–Ti": "2.20"}, "mean_bader_charge_e": -0.72, "work_function_eV": 4.01, "largest_move_of_a_slab_atom_Å": 0.14, "the_last_copy's_wavenumbers_cm-1": "196 283 472 564 765 826 1483 3315 3414", "structure_Å": "N 8.28 6.94 1.47; H 7.83 6.14 1.92; H 8.50 7.65 2.17"}}, {"copies": 4, "per_nm²": 3.6, "each_further_copy_eV": {"rev-vdW-DF2": -0.95, "r²SCAN+rVV10": -0.98, "optB88-vdW": -0.98, "RPBE": -0.44, "range": "0.54 eV, 64% of their mean size (0.03 eV without RPBE)", "signs": "agree"}, "mean_of_all_copies_eV": {"rev-vdW-DF2": -0.99, "r²SCAN+rVV10": -1.03, "optB88-vdW": -1.03, "RPBE": -0.49}, "in_rev-vdW-DF2": {"copies_by_their_bonds": {"N to 1 Si and 1 Ti": 3, "N to 2 Ti": 1}, "bonds_to_the_slab_Å": {"N–Si": "1.83 to 1.87", "N–Ti": "2.12 to 2.28"}, "to_the_nearest_other_copy_Å": "2.99 to 4.76", "mean_bader_charge_e": -0.72, "work_function_eV": 3.29, "largest_move_of_a_slab_atom_Å": 0.23, "the_last_copy_is_bonded": "N to 2 Ti", "the_last_copy's_wavenumbers_cm-1": "208 295 415 569 610 714 1485 3308 3406", "structure_Å": "N 0.77 0.40 1.40; H 0.30 -0.41 1.81; H 0.99 1.08 2.13; N 4.51 3.70 1.42; H 4.04 2.89 1.84; H 4.69 4.40 2.15; N 8.29 6.97 1.49; H 7.84 6.18 1.96; H 8.49 7.71 2.18; N 2.51 8.01 1.40; H 1.70 7.64 1.91; H 3.28 8.09 2.07"}}, {"copies": 6, "per_nm²": 5.4, "each_further_copy_eV": {"rev-vdW-DF2": -0.77, "r²SCAN+rVV10": -0.8, "optB88-vdW": -0.81, "RPBE": -0.28, "range": "0.53 eV, 80% of their mean size (0.04 eV without RPBE)", "signs": "agree"}, "mean_of_all_copies_eV": {"rev-vdW-DF2": -0.91, "r²SCAN+rVV10": -0.95, "optB88-vdW": -0.96, "RPBE": -0.42}, "in_rev-vdW-DF2": {"copies_by_their_bonds": {"N to 1 Si and 1 Ti": 3, "N to 2 Ti": 2, "N to 1 Ti": 1}, "bonds_to_the_slab_Å": {"N–Si": "1.82 to 1.84", "N–Ti": "1.95 to 2.31"}, "to_the_nearest_other_copy_Å": "3.02 to 3.65", "mean_bader_charge_e": -0.67, "work_function_eV": 3.08, "largest_move_of_a_slab_atom_Å": 0.36, "the_last_copy_is_bonded": "N to 1 Ti", "the_last_copy's_wavenumbers_cm-1": "102 125 341 424 463 510 1455 3384 3483", "structure_Å": "N 0.73 0.39 1.38; H 0.24 -0.42 1.78; H 0.98 1.07 2.11; N 6.59 1.52 1.38; H 5.81 1.11 1.91; H 7.36 1.65 2.05; N 2.49 7.99 1.40; H 1.67 7.62 1.90; H 3.27 8.00 2.05; N 4.47 3.71 1.44; H 3.99 2.92 1.89; H 4.72 4.41 2.15; N 9.73 2.87 1.29; H 10.12 2.16 1.91; H 9.44 3.70 1.83; N 9.84 6.43 2.10; H 9.14 6.84 2.72; H 10.57 6.00 2.67"}}, {"copies": 8, "per_nm²": 7.2, "each_further_copy_eV": {"rev-vdW-DF2": -0.43, "r²SCAN+rVV10": -0.47, "optB88-vdW": -0.47, "RPBE": 0.1, "range": "0.57 eV, 155% of their mean size (0.04 eV without RPBE)", "signs": "differ, but only by RPBE's"}, "mean_of_all_copies_eV": {"rev-vdW-DF2": -0.79, "r²SCAN+rVV10": -0.83, "optB88-vdW": -0.83, "RPBE": -0.29}, "in_rev-vdW-DF2": {"copies_by_their_bonds": {"N to 1 Si and 1 Ti": 6, "N to 2 Ti": 1, "N to 1 Ti": 1}, "bonds_to_the_slab_Å": {"N–Si": "1.82 to 1.89", "N–Ti": "1.98 to 2.34"}, "to_the_nearest_other_copy_Å": "2.96 to 3.52", "mean_bader_charge_e": -0.72, "work_function_eV": 2.54, "largest_move_of_a_slab_atom_Å": 0.37, "the_last_copy_is_bonded": "N to 1 Si and 1 Ti", "the_last_copy's_wavenumbers_cm-1": "201 264 533 568 655 772 1487 3331 3422", "structure_Å": "N 7.57 2.60 1.67; H 7.88 3.31 2.34; H 7.33 1.74 2.18; N 4.38 3.68 1.46; H 3.90 2.86 1.86; H 4.60 4.37 2.18; N 10.13 4.88 1.48; H 9.32 4.60 2.04; H 10.93 4.90 2.11; N 5.83 9.46 1.35; H 5.32 10.15 1.91; H 6.23 8.76 1.98; N 8.03 6.97 1.43; H 7.53 6.20 1.88; H 8.33 7.68 2.11; N 2.47 -0.11 2.05; H 3.14 -0.64 2.62; H 1.78 0.31 2.69; N 2.11 6.18 1.35; H 1.77 7.00 1.85; H 2.53 5.51 1.99; N 11.10 2.09 1.38; H 10.29 1.96 1.99; H 11.94 2.25 1.94"}}, {"copies": 10, "per_nm²": 9.0, "each_further_copy_eV": {"rev-vdW-DF2": -0.43, "r²SCAN+rVV10": -0.51, "optB88-vdW": -0.47, "RPBE": 0.14, "range": "0.65 eV, 168% of their mean size (0.08 eV without RPBE)", "signs": "differ, but only by RPBE's"}, "mean_of_all_copies_eV": {"rev-vdW-DF2": -0.72, "r²SCAN+rVV10": -0.76, "optB88-vdW": -0.76, "RPBE": -0.21}, "in_rev-vdW-DF2": {"copies_by_their_bonds": {"N to 1 Si and 1 Ti": 7, "N to 1 Ti": 3}, "bonds_to_the_slab_Å": {"N–Si": "1.79 to 1.86", "N–Ti": "2.01 to 2.39"}, "to_the_nearest_other_copy_Å": "2.70 to 2.90", "mean_bader_charge_e": -0.71, "work_function_eV": 2.71, "largest_move_of_a_slab_atom_Å": 0.33, "the_last_copy_is_bonded": "N to 1 Ti", "the_last_copy's_wavenumbers_cm-1": "146 248 426 448 566 585 1498 3349 3435", "structure_Å": "N 2.26 6.40 1.33; H 2.70 5.79 2.02; H 2.09 7.33 1.74; N 0.50 4.15 1.30; H -0.11 4.52 2.04; H 1.21 3.52 1.70; N 2.60 9.38 2.13; H 1.98 9.61 2.92; H 3.49 9.06 2.52; N 5.65 9.28 1.33; H 5.31 10.05 1.91; H 6.10 8.57 1.92; N 7.86 6.95 1.42; H 8.08 7.62 2.17; H 7.42 6.10 1.77; N 0.47 0.45 1.40; H 0.07 -0.44 1.72; H 0.62 1.10 2.17; N 8.40 1.11 1.24; H 7.82 1.54 1.97; H 9.15 0.53 1.63; N 10.48 6.78 2.12; H 11.42 6.88 2.50; H 9.83 6.79 2.92; N 4.19 3.72 1.44; H 4.43 4.40 2.18; H 3.76 2.87 1.82; N 6.89 3.47 2.06; H 6.29 3.58 2.89; H 7.85 3.66 2.35"}}, {"copies": 12, "per_nm²": 10.9, "each_further_copy_eV": {"rev-vdW-DF2": 0.05, "r²SCAN+rVV10": 0.01, "optB88-vdW": 0.03, "RPBE": 0.78, "range": "0.77 eV, 354% of their mean size (0.04 eV without RPBE)", "signs": "too near zero to tell"}, "mean_of_all_copies_eV": {"rev-vdW-DF2": -0.59, "r²SCAN+rVV10": -0.63, "optB88-vdW": -0.63, "RPBE": -0.04}, "in_rev-vdW-DF2": {"copies_by_their_bonds": {"N to 1 Si and 1 Ti": 9, "N to 1 Ti": 3}, "bonds_to_the_slab_Å": {"N–Si": "1.79 to 1.84", "N–Ti": "2.02 to 2.35"}, "to_the_nearest_other_copy_Å": "2.66 to 2.68", "mean_bader_charge_e": -0.72, "work_function_eV": 2.62, "largest_move_of_a_slab_atom_Å": 0.29, "the_last_copy_is_bonded": "N to 1 Si and 1 Ti", "the_last_copy's_wavenumbers_cm-1": "287 381 497 618 702 815 1486 3301 3388", "structure_Å": "N 9.65 3.22 1.39; H 9.43 4.17 1.71; H 10.16 2.70 2.10; N 0.51 0.42 1.39; H 0.12 -0.46 1.73; H 0.71 1.09 2.14; N 8.51 0.80 1.23; H 8.00 1.00 2.10; H 9.38 0.30 1.45; N 6.70 3.22 2.13; H 6.03 3.32 2.91; H 7.64 3.19 2.54; N 2.71 9.74 2.13; H 2.05 9.84 2.90; H 3.65 9.71 2.54; N 4.53 7.32 1.23; H 4.02 7.52 2.10; H 5.39 6.82 1.45; N 4.17 3.68 1.39; H 3.78 2.80 1.73; H 4.36 4.35 2.14; N 5.99 -0.04 1.39; H 5.77 0.91 1.72; H 6.50 -0.56 2.10; N 10.36 6.48 2.13; H 11.29 6.45 2.54; H 9.69 6.58 2.91; N 2.00 6.48 1.39; H 2.52 5.96 2.10; H 1.79 7.43 1.72; N 7.82 6.95 1.39; H 8.02 7.61 2.14; H 7.44 6.06 1.74; N 0.87 4.06 1.23; H 0.36 4.26 2.10; H 1.74 3.56 1.45"}}, {"copies": 13, "per_nm²": 11.8, "mean_of_all_copies_eV": {"rev-vdW-DF2": -0.49, "r²SCAN+rVV10": -0.54, "optB88-vdW": -0.54, "RPBE": 0.08}, "in_rev-vdW-DF2": {"copies_by_their_bonds": {"N to 1 Si and 1 Ti": 11, "N to 1 Ti": 2}, "bonds_to_the_slab_Å": {"N–Si": "1.76 to 1.86", "N–Ti": "2.03 to 2.37"}, "to_the_nearest_other_copy_Å": "2.61 to 2.73", "mean_bader_charge_e": -0.75, "work_function_eV": 2.29, "largest_move_of_a_slab_atom_Å": 1.09, "the_last_copy_is_bonded": "N to 1 Si and 1 Ti", "the_last_copy's_wavenumbers_cm-1": "278 333 510 554 612 724 1508 3354 3435", "structure_Å": "N 2.53 1.93 1.11; H 3.51 2.05 1.37; H 1.91 2.00 1.93; N 0.46 0.17 1.32; H 0.01 -0.74 1.51; H 0.57 0.69 2.20; N 2.02 6.57 1.34; H 2.39 6.00 2.11; H 1.53 7.39 1.70; N 4.62 7.26 1.40; H 4.18 7.00 2.29; H 5.61 7.01 1.43; N 6.06 -0.02 1.49; H 6.00 0.97 1.80; H 6.60 -0.56 2.17; N 10.34 6.64 2.11; H 11.26 6.59 2.55; H 9.66 6.74 2.87; N 4.29 4.13 1.44; H 3.81 3.57 2.14; H 4.68 4.97 1.89; N 0.71 4.24 1.26; H 0.14 4.55 2.05; H 1.56 3.78 1.59; N 6.62 3.03 2.17; H 6.00 3.34 2.92; H 7.54 2.88 2.59; N 8.55 0.73 1.24; H 8.10 0.91 2.14; H 9.42 0.22 1.41; N 7.80 6.97 1.35; H 8.00 7.64 2.10; H 7.47 6.07 1.70; N 9.59 3.18 1.40; H 9.27 4.10 1.73; H 10.11 2.69 2.13; N 2.96 9.31 2.13; H 2.64 8.53 2.71; H 3.06 10.13 2.74"}}, {"copies": 14, "per_nm²": 12.7, "mean_of_all_copies_eV": {"rev-vdW-DF2": -0.37, "r²SCAN+rVV10": -0.42, "optB88-vdW": -0.41, "RPBE": 0.22}, "in_rev-vdW-DF2": {"copies_by_their_bonds": {"N to 1 Si and 1 Ti": 10, "N to 1 Ti": 3, "N to 1 Si": 1}, "bonds_to_the_slab_Å": {"N–Si": "1.78 to 1.86", "N–Ti": "2.02 to 2.38"}, "to_the_nearest_other_copy_Å": "2.62 to 2.75", "mean_bader_charge_e": -0.72, "work_function_eV": 2.68, "largest_move_of_a_slab_atom_Å": 0.36, "the_last_copy_is_bonded": "N to 1 Si and 1 Ti", "the_last_copy's_wavenumbers_cm-1": "278 463 527 666 740 786 1477 3334 3453", "structure_Å": "N 9.58 3.26 1.31; H 9.50 4.24 1.66; H 9.97 2.68 2.05; N -0.06 1.01 1.79; H 0.56 0.31 2.21; H 0.23 1.92 2.16; N 8.33 0.95 1.25; H 7.75 1.25 2.04; H 9.26 0.69 1.61; N 6.70 3.41 2.10; H 6.07 3.62 2.88; H 7.65 3.36 2.48; N 2.30 9.23 2.07; H 2.61 8.39 2.56; H 2.43 9.98 2.75; N 4.57 7.21 1.23; H 4.13 7.41 2.13; H 5.49 6.78 1.41; N 4.23 4.13 1.43; H 3.76 3.55 2.12; H 4.54 5.00 1.87; N 5.92 -0.10 1.44; H 5.62 0.83 1.75; H 6.43 -0.58 2.18; N 10.14 5.89 2.20; H 11.07 6.07 2.60; H 9.49 6.28 2.88; N 1.97 6.46 1.35; H 2.43 5.93 2.09; H 1.54 7.31 1.71; N 7.67 6.74 1.34; H 7.78 7.29 2.20; H 7.31 5.80 1.55; N 0.79 4.08 1.23; H 0.22 4.32 2.06; H 1.68 3.68 1.51; N 2.65 1.87 1.07; H 3.63 1.97 1.32; H 2.03 1.84 1.88; N 9.82 8.40 1.12; H 10.77 8.58 1.44; H 9.17 8.58 1.88"}}, {"copies": 15, "per_nm²": 13.6, "each_further_copy_eV": {"rev-vdW-DF2": 0.9, "r²SCAN+rVV10": 0.86, "optB88-vdW": 0.92, "RPBE": 1.68, "range": "0.82 eV, 75% of their mean size (0.06 eV without RPBE)", "signs": "agree"}, "mean_of_all_copies_eV": {"rev-vdW-DF2": -0.29, "r²SCAN+rVV10": -0.33, "optB88-vdW": -0.32, "RPBE": 0.31}, "in_rev-vdW-DF2": {"copies_by_their_bonds": {"N to 1 Si and 1 Ti": 9, "N to 1 Ti": 3, "N to 1 Si": 3}, "bonds_to_the_slab_Å": {"N–Si": "1.80 to 1.86", "N–Ti": "2.06 to 2.29"}, "to_the_nearest_other_copy_Å": "2.61 to 2.74", "mean_bader_charge_e": -0.71, "work_function_eV": 2.83, "largest_move_of_a_slab_atom_Å": 0.29, "the_last_copy_is_bonded": "N to 1 Si", "the_last_copy's_wavenumbers_cm-1": "288 325 476 638 778 865 1561 3259 3348", "structure_Å": "N 2.66 1.86 1.06; H 3.61 2.14 1.33; H 2.03 2.00 1.85; N 6.32 5.12 1.06; H 7.26 5.40 1.33; H 5.69 5.26 1.85; N 6.11 2.72 2.07; H 6.18 1.86 2.61; H 6.29 3.47 2.74; N 1.80 6.51 1.32; H 2.14 6.01 2.15; H 1.26 7.33 1.59; N 0.71 4.08 1.25; H 0.16 4.46 2.02; H 1.67 3.89 1.61; N 4.37 7.34 1.25; H 3.82 7.73 2.02; H 5.32 7.15 1.61; N 5.79 -0.02 1.32; H 6.13 -0.51 2.15; H 5.25 0.81 1.58; N -0.11 1.09 1.75; H 0.55 0.43 2.18; H 0.16 2.03 2.06; N 7.20 7.61 1.75; H 7.86 6.95 2.18; H 7.48 8.56 2.06; N 2.12 9.24 2.07; H 2.31 10.00 2.74; H 2.19 8.38 2.61; N 9.77 5.98 2.07; H 9.83 5.12 2.61; H 9.95 6.74 2.74; N 9.44 3.25 1.32; H 9.78 2.75 2.15; H 8.91 4.07 1.58; N 8.36 0.82 1.25; H 7.80 1.21 2.02; H 9.31 0.63 1.61; N 9.98 8.38 1.06; H 9.35 8.52 1.85; H 10.92 8.66 1.33; N 3.55 4.35 1.75; H 3.82 5.29 2.06; H 4.21 3.69 2.18"}}, {"copies": 16, "per_nm²": 14.5, "mean_of_all_copies_eV": {"rev-vdW-DF2": -0.24, "r²SCAN+rVV10": -0.27, "optB88-vdW": -0.29, "RPBE": 0.36}, "in_rev-vdW-DF2": {"copies_by_their_bonds": {"N to 1 Si and 1 Ti": 7, "N to 1 Si": 4, "N to 1 Ti": 3, "H to 1 Ti; N to 1 Si and 2 Ti": 1, "N to 2 Si": 1}, "bonds_to_the_slab_Å": {"H–Ti": "1.99", "N–Si": "1.77 to 1.95", "N–Ti": "2.07 to 2.44"}, "to_the_nearest_other_copy_Å": "2.58 to 2.71", "mean_bader_charge_e": -0.74, "work_function_eV": 2.6, "largest_move_of_a_slab_atom_Å": 1.6, "the_last_copy_is_bonded": "N to 1 Si", "the_last_copy's_wavenumbers_cm-1": "240 384 427 529 709 806 1470 3261 3400", "structure_Å": "N 4.55 7.24 1.49; H 4.11 6.86 2.33; H 5.55 7.03 1.53; N 5.89 9.57 1.37; H 6.46 8.97 1.98; H 5.83 10.53 1.80; N 8.83 3.93 2.49; H 8.72 3.41 3.37; H 9.37 4.79 2.65; N 7.97 1.93 0.93; H 7.51 1.77 1.84; H 8.44 1.03 0.59; N 3.38 4.29 1.78; H 4.00 3.57 2.18; H 3.67 5.16 2.22; N 3.83 9.47 3.13; H 2.93 9.18 3.50; H 4.57 9.28 3.81; N 1.14 9.30 1.85; H 0.19 8.95 1.97; H 1.35 9.87 2.67; N 0.52 4.35 1.17; H -0.04 4.78 1.92; H 1.41 4.00 1.57; N 5.59 2.40 2.12; H 4.93 1.79 2.62; H 5.99 3.01 2.84; N 10.70 1.81 1.72; H 10.41 0.93 2.22; H 11.44 2.33 2.19; N 1.95 6.65 1.28; H 2.20 6.06 2.08; H 1.62 7.59 1.61; N 2.63 1.83 1.06; H 3.58 2.09 1.30; H 2.03 1.97 1.88; N 7.79 7.00 1.30; H 8.09 7.72 1.95; H 7.29 6.24 1.75; N 6.24 4.85 1.10; H 7.16 4.68 1.54; H 5.50 4.78 1.80; N 10.30 6.56 2.14; H 11.24 6.68 2.53; H 9.64 6.68 2.92; N 9.22 9.29 1.85; H 8.39 9.60 2.36; H 9.66 8.48 2.30"}}], "denser_layers": "With 17 copies PET-MAD's relaxations left no such layer: two copies came within bonding distance (29 starts); one of the slab's atoms left its site (3 starts). DFT didn't try that count. So the last row is where the search ended, and a real layer may saturate before or after it.", "unevenness": "In rev-vdW-DF2 these counts lie above patches of a thinner and a denser layer: 14 (0.29 eV a cell), 15 (0.32 eV a cell). Either the copies gather into islands, or the denser layer rebuilds the face, or the cell or the search missed a lower arrangement.", "lower_structures": ["In rev-vdW-DF2, with 15 in the cell, a start in which two copies came within bonding distance ended 1.66 eV a cell lower, so that layer is at best metastable.", "In rev-vdW-DF2, with 16 in the cell, a start in which two copies came within bonding distance ended 0.52 eV a cell lower, so that layer is at best metastable."], "whether_the_methods_agree_on_further_copies": {"margin_eV": 0.05, "on_each_member's_sign": {"agree": 4, "disagree": 2, "too_close_to_tell": 1}, "on_each_pair's_order": {"agree": 20, "disagree": 0, "too_close_to_tell": 1}}, "doubts": ["Some of these results are doubtful; see the notes after them."], "notes_on_the_results": {"doubts": ["With 13, 16 in the cell, atoms of the slab move by up to 1.6 Å, which the listed structures don't show. So those energies include a lifting of atoms or a rebuilding of the face, which wasn't searched for itself. They can lie several eV a cell above the lowest, so no further copy's energy is listed between such a row and the next."]}, "run_times": ["a search for a fragment's layers with the learned potential PET-MAD (126 atoms): 3,902 s on 16 vCPUs (AMD EPYC).", "anneals by molecular dynamics, and relaxations with a learned potential, and not DFT, 10 runs (75 to 120 atoms): 86 to 132 s each on one shared H100.", "relaxations with a learned potential, and not DFT, 10 runs (75 to 120 atoms): 1 to 3 s each on one shared H100.", "rev-vdW-DF2 relaxation of a slab in our DFT code, 43 runs (72 to 120 atoms): 31 to 927 s each on 16 vCPUs (AMD EPYC, Intel Xeon).", "rev-vdW-DF2 single point on a slab in our DFT code, with a search for lower electronic states, 12 runs (72 to 120 atoms): 14 to 652 s each on 16 vCPUs (AMD EPYC, Intel Xeon).", "r²SCAN+rVV10 single point on a slab in our DFT code, with a search for lower electronic states, 11 runs (72 to 120 atoms): 99 to 208 s each on 16 vCPUs (AMD EPYC, Intel Xeon).", "optB88-vdW single point on a slab in our DFT code, with a search for lower electronic states, 11 runs (72 to 120 atoms): 31 to 133 s each on 16 vCPUs (AMD EPYC, Intel Xeon).", "RPBE single point on a slab in our DFT code, with a search for lower electronic states, 11 runs (72 to 120 atoms): 29 to 126 s each on 16 vCPUs (AMD EPYC, Intel Xeon).", "rev-vdW-DF2 force constants of an adsorbate by finite differences in our DFT code, 10 runs (75 to 120 atoms): 210 to 578 s each on 16 vCPUs (AMD EPYC, Intel Xeon)."]}